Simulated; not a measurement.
{"formula": "Y2Pt3P", "space_group": "Fmmm", "property": "plasma frequency and Fermi velocity", "method": {"name": "r²SCAN", "program": "The DFT code and BoltzTraP2 26.3.1", "known_error": "In our tests on 28 metals, its plasma frequencies missed the measured ones by 13% in the median and were mostly too high, most of all in the magnets Fe and FeSn, at 1.7 and 2.6 times the measured."}, "notes": ["BoltzTraP2 interpolated the bands from 7406 irreducible k-points. The sums over the Fermi surface are at 300 K, without spin–orbit coupling. The plasma frequency is Drude's, unscreened. All electrons are taken to have one mean free path λ, which isn't calculated. Correlations that make electrons heavier are left out."], "values": {"plasma_frequency_eV": 2.22, "rms_fermi_velocity_1e5_m_per_s": 3.78, "resistivity_times_mean_free_path_1e-16_ohm_m2": 40.3, "lowest_plasma_frequency_eV": 1.79, "highest_plasma_frequency_eV": 2.56, "resistivity_times_mean_free_path_along_best_axis_1e-16_ohm_m2": 30.4, "resistivity_times_mean_free_path_along_worst_axis_1e-16_ohm_m2": 57.5}, "structure": {"cell": {"a": 7.549, "b": 8.525, "c": 14.795}, "sites": [["Y", "8f", 0.25, 0.25, 0.25], ["Y", "8g", 0.2368, 0, 0], ["Pt", "8i", 0, 0, 0.1767], ["Pt", "16m", 0, 0.235, 0.412], ["P", "8i", 0, 0, 0.3343]], "relaxed_in": "r²SCAN", "starting_structure": "a calculated one from the Alexandria database"}, "ground_state": {"method": "r²SCAN", "program": "dft", "energy_above_hull_meV_per_atom": 69, "magnetic_order": "none"}, "notes_on_the_results": {"notes": ["The plasma frequency is 2.56 eV along c, 2.24 along b and 1.79 along a, with a root mean square of 2.22. On their own k-mesh, these sums have 0.26 states per eV and atom at the Fermi level.", "The resistivity times λ is 30.4 × 10⁻¹⁶ Ω m² along c, 41.3 along b and 57.5 along a, with a harmonic mean of 40.3."]}, "run_times": {"this_property": ["r²SCAN single point with band energies, 18 runs (12 atoms, 192 k-points): from 7 s (bands at 62 k-points) to 97 s (bands at 1,234 k-points) on 16 vCPUs, summing to 11 min.", "BoltzTraP2, band interpolation and Boltzmann transport, 5 runs (12 atoms): from 3 s (5 bands, 62 irreducible k-points) to 50 s (6 bands, 2,657 irreducible k-points) on 4 vCPUs (AMD EPYC), summing to 70 s.", "BoltzTraP2, band interpolation and Boltzmann transport (12 atoms, 6 bands, 7,406 irreducible k-points): 2.9 min on 32 vCPUs (Intel Xeon).", "Together these used 4.5 vCPU-hours."]}}